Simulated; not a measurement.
{"formula": "BaSmFe2O5", "space_group": "P4/mmm", "property": "band gap", "method": {"name": "HSE06, without phonons or spin–orbit coupling", "program": "our DFT code", "known_error": "In our tests on 44 magnetic insulators of 3d metals, HSE06 missed the measured gap, mostly an edge of absorption, by 0.7 eV on average, and was usually too wide."}, "notes": ["Whether the gap is direct is judged in the zone of the magnetic cell, which is twice as large as the crystal's primitive cell and folds its bands.", "Real 4f levels can lie within the gap, and absorb light below it.", "The remaining notes are on the crystal's structure and ground state.", "Sm is calculated as trivalent, with its 4f electrons held in the core, so their moment and levels are left out. Its PAW file is pslibrary's, regenerated with an added f projector that was set by agreement with VASP.", "Sm's empty 4f level may really lie below the conduction band, and narrow the gap.", "r²SCAN+U can choose the wrong magnetic order, or give one to a crystal that really has none."], "caution": "The crystal's structure or ground state is in some doubt; see the notes after the results.", "values": {"band_gap_eV": 1.56, "gap_type": "indirect", "least_direct_gap_eV": 1.65, "sizes_of_the_largest_moments_within_atomic_spheres_μB": {"Fe": 3.76}}, "structure": {"cell": {"a": 3.957, "c": 7.528}, "sites": [["Ba", "1a", 0, 0, 0], ["Sm", "1b", 0, 0, 0.5], ["Fe", "2h", 0.5, 0.5, 0.268], ["O", "1c", 0.5, 0.5, 0], ["O", "4i", 0, 0.5, 0.3057]], "relaxed_in": "r²SCAN+U (U = 2.5 eV on Fe)", "starting_structure": "a calculated one from the Open Quantum Materials Database"}, "ground_state": {"method": "r²SCAN+U", "program": "our DFT code", "energy_above_hull_meV_per_atom": 24, "band_gap_eV": 0.97, "magnetic_order_without_4f_moments": "antiferromagnetic"}, "notes_on_the_results": {"notes": ["The remaining notes are on the crystal's structure and ground state.", "The crystal's relaxation began in space group Pmmm with 9 atoms in the primitive cell, and ended within 0.03 Å of the higher symmetry of space group P4/mmm.", "Another structure of this formula, one built by analogy with a form of BaDyFe₂O₅, in space group Pmma, lies 16 meV per atom below the crystal.", "The lowest calculated mixture of competing phases rests on the fitted energy of Fe, with which that metal's compounds are usually off by 0.1 eV for each of its atoms, and seldom by over 0.3. Alloys and other metal-rich compounds of Fe are left out in r²SCAN+U, and one of them might lower the mixture."]}, "run_times": {"this_property": ["Our DFT code, HSE06 single point with band energies (18 atoms, 32 k-points, bands at 4 k-points, spin-polarised): 5.2 min on 16 vCPUs (Intel Xeon)."]}}